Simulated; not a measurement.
{"formula": "VS2F5", "space_group": "P1", "property": "magnetic moments under pressure", "method": {"name": "r²SCAN+U+rVV10 (U = 1 eV on V), from cells of slightly less and more volume with the shape and atoms relaxed, at 0 K", "program": "dft", "known_error": "In our tests of r²SCAN on three strongly magnetic metals, the net moment's fall with pressure was within 12% of the measured one in two of them, but three times too small in YFe₂, and in 29 crystals whose d ln m/d ln V was 1 or more, another meta-GGA found no magnetic order in half, and typically differed by a factor of two in the rest."}, "notes": ["Its molecules, chains or layers are only weakly bound to one another, so the modulus, and any slope per GPa, is rough.", "The remaining notes are on the crystal's structure and ground state.", "r²SCAN+U+rVV10 can choose the wrong magnetic order, or give one to a crystal that really has none.", "A U can give moments to a compound with one d electron that really has none, as it does the metal SrVO₃, and VO₂, whose ions really pair."], "caution": "Some of these results are doubtful; see the notes after them.", "values": {"log_moment_slope_with_log_volume": 1.19, "hydrostatic_bulk_modulus_GPa": 14.5}, "structure": {"cell": {"a": 3.857, "b": 5.952, "c": 6.186, "alpha": 71.76, "beta": 74.06, "gamma": 75.18}, "sites": [["V", "1a", 0, 0, 0], ["S", "1a", 0.5135, 0.4983, 0.5061], ["S", "1a", 0.7648, 0.6682, 0.5996], ["F", "1a", 0.1111, 0.6864, 0.0672], ["F", "1a", 0.1152, 0.0607, 0.6925], ["F", "1a", 0.5009, 0.9978, 0.0088], ["F", "1a", 0.8513, 0.9341, 0.3677], ["F", "1a", 0.8778, 0.2956, 0.0249]], "relaxed_in": "r²SCAN+U+rVV10 (U = 1 eV on V)", "starting_structure": "a calculated one from the Alexandria database"}, "ground_state": {"method": "r²SCAN+U+rVV10", "program": "dft", "energy_above_hull_meV_per_atom": 137, "magnetic_order": "antiferromagnetic"}, "notes_on_the_results": {"notes": ["Those differ slightly, which adds to the error of any difference between the runs, and can by itself fail a check.", "With 2% less and more volume (steps of 0.02 in ln V), and the shape and atoms relaxed, in the same magnetic order, the pressure changes by +0.32 and −0.26 GPa, which is a bulk modulus of 14.5 GPa. Each 1% of volume changes a by 0.07%, b by 0.45% and c by 0.38%, and the angles too.", "The integral of the spin density's size, which is 0.17 μB per atom, changes by −2.32% when squeezed and by +2.42% when stretched, so d ln m/d ln V is 1.19.", "The remaining notes are on the crystal's structure and ground state.", "The crystal comes out as a metal with its U, which suits insulators: a U favours moments, and an order of charges or orbitals that would open a gap can be missed."]}, "run_times": {"this_property": ["r²SCAN+U+rVV10 relaxation in a fixed cell, 10 runs (32 atoms, 192 k-points, spin-polarised): from 5.2 min (9 steps) to 29 min (6 steps) on 16 vCPUs, summing to 2.1 h.", "r²SCAN+U+rVV10 relaxation in a fixed cell, with its SCF unconverged (32 atoms, 192 k-points, spin-polarised): 25 min on 16 vCPUs (Intel Xeon).", "r²SCAN+U+rVV10 relaxation in a fixed cell (32 atoms, 192 k-points, spin-polarised, 12 steps): 73 min on 32 vCPUs (Intel Xeon).", "Together these used 79 vCPU-hours."]}}